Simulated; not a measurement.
{"formula": "Sr(N3)2", "space_group": "Fddd", "property": "phonon spectrum", "method": {"name": "harmonic phonons by finite displacements in r²SCAN", "program": "The DFT code for the forces and phonopy 4.13 for the interpolation, with our own scripts for the force constants and sums", "known_error": "In our tests of r²SCAN on insulators without moments, the highest optical frequency at Γ, without any longitudinal shift, was typically 1.3% from the measured one (91 crystals) and the entropy at 298 K 1.2% (62), with nine in ten within about 6 and 4%, but one soft polar mode was 30% too low."}, "notes": ["The force constants are from frozen waves at 5 distinct wavevectors, on a superlattice that is at least 12 Å across.", "The LO–TO splitting is from Born charges and ε∞ found by perturbation theory with r²SCAN.", "The optical frequencies at Γ are without the shift of the longitudinal modes.", "The sums over the modes are given whether or not the crystal survives to each temperature, and leave out anharmonicity and thermal expansion.", "An instability between the calculated wavevectors could be missed, as could a weak one to a uniform strain.", "The Debye temperature is that of a Debye spectrum with the same mean frequency, and can lie far from the usual one, which rests on the sound waves.", "The dispersion's lines are in the reciprocal axes of the conventional cell, and run from Γ up to the wave that doubles the primitive cell. A point with * is interpolated, which is least sure for the lowest branches, and can make a real mode imaginary. At ζ = 0 the longitudinal modes have their shift for that direction.", "Wavevectors q are in the reciprocal axes of the conventional cell. After ≡ comes the shortest equivalent one.", "The remaining notes are on the crystal's structure and ground state.", "r²SCAN makes azides too stable beside N₂. So an azide can seem stable though the real one would release energy by giving off N₂.", "The gap in r²SCAN is typically 20 to 30% too narrow, by our tests."], "structure": {"origin_choice": 2, "cell": {"a": 6.108, "b": 11.575, "c": 11.811}, "sites": [["Sr", "8a", 0.125, 0.125, 0.125], ["N", "16g", 0.125, 0.125, 0.5002], ["N", "32h", 0.0201, 0.3089, 0.9985]], "relaxed_in": "r²SCAN", "starting_structure": "a measured one from the Crystallography Open Database"}, "values": {"has_imaginary_modes": false, "highest_frequency_cm-1": 2247, "optical_frequencies_at_gamma_cm-1": [56, 61, 110, 113, 139, 142, 145, 151, 156, 157, 167, 179, 182, 192, 192, 194, 203, 205, 227, 229, 239, 241, 286, 650, 651, 652, 653, 663, 665, 665, 666, 1401, 1402, 1405, 1406, 2114, 2162, 2171, 2182], "highest_longitudinal_frequency_at_gamma_cm-1": 2247, "frequencies_at_zone_boundary_cm-1": {"q = (0, 0, 1)": [59, 59, 64, 64, 103, 103, 117, 117, 127, 127, 166, 166, 172, 172, 185, 185, 188, 188, 192, 192, 205, 205, 245, 245, 275, 275, 651, 651, 654, 654, 664, 664, 665, 665, 1401, 1401, 1405, 1405, 2133, 2133, 2182, 2182], "q = (1, 0, 0) ≡ (0, 1, 1)": [63, 63, 82, 82, 125, 125, 142, 142, 144, 144, 157, 157, 164, 164, 166, 166, 183, 183, 201, 201, 217, 217, 234, 234, 259, 259, 653, 653, 659, 659, 660, 660, 664, 664, 1403, 1403, 1404, 1404, 2146, 2146, 2189, 2189], "q = (1/2, 1/2, 1/2)": [67, 76, 78, 89, 92, 106, 119, 131, 134, 139, 153, 157, 166, 167, 177, 178, 187, 190, 197, 214, 222, 228, 229, 236, 250, 268, 651, 652, 653, 659, 660, 663, 664, 666, 1403, 1403, 1404, 1404, 2130, 2162, 2168, 2234], "q = (0, 1, 0)": [71, 71, 91, 91, 110, 110, 126, 126, 128, 128, 158, 158, 174, 174, 180, 180, 180, 180, 211, 211, 221, 221, 225, 225, 261, 261, 652, 652, 659, 659, 660, 660, 664, 664, 1403, 1403, 1404, 1404, 2144, 2144, 2203, 2203]}, "dispersion_cm-1": {"(ζ, 0, 0)": {"ζ = 0": [0, 0, 0, 56, 61, 110, 113, 139, 143, 145, 151, 156, 157, 167, 182, 192, 192, 194, 203, 205, 227, 229, 239, 241, 260, 286, 650, 652, 653, 653, 663, 665, 665, 666, 1401, 1402, 1405, 1406, 2114, 2162, 2182, 2247], "ζ = 1/2*": [60, 71, 90, 92, 98, 108, 113, 118, 137, 140, 154, 155, 168, 168, 174, 183, 184, 185, 200, 217, 224, 226, 234, 238, 244, 272, 652, 653, 653, 655, 662, 664, 664, 665, 1399, 1400, 1405, 1409, 2137, 2144, 2174, 2241], "ζ = 1": [63, 63, 82, 82, 125, 125, 142, 142, 144, 144, 157, 157, 164, 164, 166, 166, 183, 183, 201, 201, 217, 217, 234, 234, 259, 259, 653, 653, 659, 659, 660, 660, 664, 664, 1403, 1403, 1404, 1404, 2146, 2146, 2189, 2189]}, "(0, ζ, 0)": {"ζ = 0": [0, 0, 0, 56, 61, 110, 113, 139, 143, 145, 151, 156, 167, 179, 182, 187, 192, 192, 194, 203, 205, 229, 239, 241, 267, 286, 650, 651, 653, 655, 663, 665, 665, 666, 1401, 1402, 1405, 1406, 2114, 2162, 2171, 2235], "ζ = 1/2*": [34, 57, 75, 82, 91, 103, 122, 130, 133, 148, 150, 153, 162, 171, 182, 185, 189, 189, 197, 209, 214, 224, 232, 234, 264, 277, 651, 653, 653, 657, 663, 663, 664, 665, 1401, 1401, 1405, 1406, 2122, 2164, 2174, 2227], "ζ = 1": [71, 71, 91, 91, 110, 110, 126, 126, 128, 128, 158, 158, 174, 174, 180, 180, 180, 180, 211, 211, 221, 221, 225, 225, 261, 261, 652, 652, 659, 659, 660, 660, 664, 664, 1403, 1403, 1404, 1404, 2144, 2144, 2203, 2203]}, "(0, 0, ζ)": {"ζ = 0": [0, 0, 0, 56, 61, 110, 113, 139, 145, 151, 156, 157, 167, 179, 182, 186, 192, 192, 194, 203, 205, 227, 229, 239, 265, 286, 650, 651, 652, 658, 663, 665, 665, 666, 1401, 1402, 1405, 1406, 2114, 2162, 2171, 2182], "ζ = 1/2*": [35, 36, 56, 61, 82, 89, 116, 135, 141, 143, 158, 163, 169, 176, 184, 187, 189, 190, 192, 199, 201, 217, 238, 244, 268, 283, 651, 651, 651, 656, 663, 665, 665, 666, 1401, 1402, 1405, 1406, 2119, 2149, 2178, 2182], "ζ = 1": [59, 59, 64, 64, 103, 103, 117, 117, 127, 127, 166, 166, 172, 172, 185, 185, 188, 188, 192, 192, 205, 205, 245, 245, 275, 275, 651, 651, 654, 654, 664, 664, 665, 665, 1401, 1401, 1405, 1405, 2133, 2133, 2182, 2182]}}, "density_of_states": {"bin_width_cm-1": 200, "percent_of_modes": [45, 17, 0, 19, 0, 0, 0, 9, 0, 0, 7, 2]}, "mean_frequency_cm-1": 567, "mean_frequency_by_element_cm-1": {"Sr": 126, "N": 640}, "debye_temperature_of_the_mean_frequency_K": 1087, "widest_gap_cm-1": 733, "branch_groups": [{"branches": 26, "range_cm-1": [0, 286], "kinetic_energy_percent": {"N": 77, "Sr": 23}}, {"branches": 8, "range_cm-1": [650, 666], "kinetic_energy_percent": {"N": 100}}, {"branches": 4, "range_cm-1": [1399, 1409], "kinetic_energy_percent": {"N": 100}}, {"branches": 4, "range_cm-1": [2114, 2247], "kinetic_energy_percent": {"N": 100}}], "zero_point_energy_meV_per_atom": 105.4, "vibrational_free_energy_meV_per_atom": {"50 K": 105, "100 K": 103, "200 K": 91, "298 K": 72, "600 K": -18, "1000 K": -187}, "vibrational_entropy_J_per_K_mol_atoms": {"50 K": 1.9, "100 K": 6.8, "200 K": 15.4, "298 K": 21.7, "600 K": 34.8, "1000 K": 45.8}, "isochoric_heat_capacity_J_per_K_mol_atoms": {"50 K": 4.2, "100 K": 9.9, "200 K": 14.6, "298 K": 16.9, "600 K": 20.5, "1000 K": 22.6}, "isochoric_specific_heat_at_298_K_J_per_g_K": 0.689, "mean_on_site_force_constant_N_per_m": {"Sr": 98, "N": 707}, "rms_displacement_along_one_axis_at_298_K_Å": {"Sr": 0.102, "N": 0.133}, "rms_displacement_along_one_axis_at_0_K_Å": {"Sr": 0.043, "N": 0.071}, "rms_displacement_by_axis_at_298_K_Å": {"Sr": {"a": 0.095, "b": 0.095, "c": 0.116}, "N": {"a": 0.117, "b": 0.127, "c": 0.151}}}, "ground_state": {"method": "r²SCAN", "program": "dft", "energy_above_hull_meV_per_atom": 60, "magnetic_order": "none"}, "notes_on_the_results": {"notes": ["The zone's boundary is listed only where a wave doubles the cell. The softest mode there has 61% of its kinetic energy on N and 39% on Sr, and moves the atoms mostly along b. N moves furthest."]}, "run_times": {"this_property": ["r²SCAN single point, 13 runs (14 atoms, 4×4×4 k-mesh): 11 to 18 s each on 4 vCPUs (AMD EPYC), summing to 3.4 min.", "r²SCAN single point, 39 runs (28 atoms, 32 k-points): 8 to 15 s each on 16 vCPUs (AMD EPYC), summing to 6.9 min.", "r²SCAN DFPT permittivity and Born charges with their ground state (14 atoms, 45 k-points, further k-points of its own for the field's response): 8 s on 16 vCPUs (AMD EPYC).", "phonopy, phonon spectrum and thermal properties from given force constants (14 atoms): 16 s on 4 vCPUs (Intel Xeon).", "phonopy, phonon density of states from given force constants (14 atoms): 8 s on 4 vCPUs (Intel Xeon).", "phonopy, phonon dispersion from given force constants (14 atoms): 1 s on 4 vCPUs (Intel Xeon).", "Together these used 2.1 vCPU-hours."]}}